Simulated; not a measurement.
{"formula": "TaON", "space_group": "C2/m", "property": "point defect", "of": {"defect": "Si on N's site", "site": ["N", "4i", 0.0543, 0, 0.863]}, "method": {"name": "HSE06 supercell at one k-point, with the atoms held where r²SCAN left them after a search in PBEsol, and corrected for its size", "program": "VASP 6.6.1, with our DFT code for the band gap and the permittivities, and pydefect 0.10.1 for the correction", "known_error": "Only two deep acceptors' levels were checked, which were 0.06 and 0.13 eV deeper than measured."}, "notes": ["In such a compound of Ta, HSE06's gap may be too wide as well as too narrow, and the levels' depths err with it.", "The remaining notes are on the crystal's structure and ground state.", "A real form can lie above another if it is made at high pressure or temperature. DFT can also misrank two forms, as r²SCAN puts rutile above anatase, and hcp Co above bcc.", "The gap in r²SCAN is typically 20 to 30% too narrow, by our tests."], "caution": "Some of these results are doubtful; see the notes after them.", "structure": {"cell": {"a": 13.063, "b": 3.857, "c": 6.722, "beta": 107.68}, "sites": [["Ta", "4i", 0.1023, 0, 0.2078], ["Ta", "4i", 0.1885, 0, 0.8049], ["O", "4i", 0.1403, 0, 0.5065], ["O", "4i", 0.3649, 0, 0.7892], ["N", "4i", 0.0543, 0, 0.863], ["N", "4i", 0.2586, 0, 0.1476]], "relaxed_in": "r²SCAN", "starting_structure": "a measured one from the Crystallography Open Database"}, "values": {"host_band_gap_eV": 3.38, "stable_charges": [3, 1, -1], "further_charges_may_be_stable": true, "transition_levels": [{"charges": "+3/+1", "above_valence_band_eV": 2.9, "below_conduction_band_eV": 0.48}, {"charges": "+1/-1", "above_valence_band_eV": 3.03, "below_conduction_band_eV": 0.35}]}, "ground_state": {"method": "r²SCAN", "program": "our DFT code", "energy_above_hull_meV_per_atom": 42, "magnetic_order": "none"}, "notes_on_the_results": {"notes": ["Charges from +3 to −1 were calculated, in a supercell of 72 atoms whose images lie 9.7 Å apart. There, at one mean-value k-point, away from Γ, VASP relaxed 17 defect structures with PBEsol, and then, with r²SCAN, the best at each charge that the defect held. A relaxation stops, often at its first step in the second functional, once it is predicted to gain under 4 meV more in the first or 8 meV in the second, and that gain is counted. One that runs out of steps may have up to 50 meV left. The size correction (after Kumagai and Oba) uses a static permittivity of 31 to 41 by axis. Of two sites it is on the one that is lowest at a charge of −1, by 1.16 eV in PBEsol. Its other charges were started only there, and on another site its levels may differ.", "VASP then ran HSE06 on five of the defect's structures and on the perfect cell, with the atoms held. Those are the states that were stable in r²SCAN or might become so, and the hybrid hasn't tested any other charge. The valence-band top is the perfect cell's highest level, moved by r²SCAN's step from its k-point to the true top, and the gap of 3.4 eV is HSE06's by our DFT code. These values leave out spin–orbit coupling, which hardly changes the ground state's gap.", "As the Fermi level rises through the gap, the defect's charge goes from +3 to +1, then −1. (+3/+1) lies 2.90 eV above the valence-band top and 0.48 eV below the conduction-band bottom. It takes more than one electron at once (negative U), and there the charge +2 lies 0.14 eV higher. (+1/−1) lies 3.03 eV above the valence-band top and 0.35 eV below the conduction-band bottom. It takes more than one electron at once (negative U), and there the charge 0 lies 0.17 eV higher.", "Counting from the valence-band top, the study from r²SCAN's energies, in the same gap, has (+3/+1) at 2.88 eV; (+1/−1) at 2.92 eV.", "At a charge of −1, it has 1 N at 1.86 Å, where N had 3 Ta at 1.91 to 2.21 Å (of which 3 Ta are now 2.39 to 2.65 Å away), and lies 1.4 Å off the site. At a charge of +1, it has 1 O at 1.78 Å and 1 N at 1.87 Å, where N had 3 Ta at 1.91 to 2.21 Å (of which 3 Ta are now 2.55 to 2.90 Å away), and lies 1.7 Å off the site. At a charge of +3, it has 2 O at 1.78 Å, where N had 3 Ta at 1.91 to 2.21 Å (of which 3 Ta are now 2.84 to 4.38 Å away), and lies 2.2 Å off the site.", "Not every starting structure settled in the search for a distortion that traps an electron at a charge of +1, so a lower state at a charge of 0 may have been missed.", "No charge more positive than +3 was calculated, though it may reach one, so a level may be missing. At a charge of +3 it has moved so far that it is really an interstitial beside a vacancy. Only the nearest neighbours are listed, so longer bonds may be left out.", "The remaining notes are on the crystal's structure and ground state.", "The crystal lies 42 meV per atom above another structure of this formula, a measured one (COD 1525454) in space group P2_1/c."]}, "run_times": {"this_property": ["Our DFT code, r²SCAN single point (12 atoms, 72 k-points): 8 s on 4 vCPUs (AMD EPYC).", "Our DFT code, HSE06 single point with band energies (12 atoms, 72 k-points, bands at 7 k-points): 78 s on 16 vCPUs (AMD EPYC).", "Our DFT code, r²SCAN single point with band energies (12 atoms, 135 k-points, bands at 4 k-points): 10 s on 4 vCPUs (AMD EPYC).", "Our DFT code, r²SCAN DFPT Γ-point phonons, permittivity and Born charges with their ground state (12 atoms, 96 k-points, further k-points of its own for the field's response): 35 s on 16 vCPUs (AMD EPYC).", "pydefect, finite-size charge corrections, 21 runs: 2 to 4 s each on 4 vCPUs, summing to 55 s.", "Its runs, timed or not, include those on the perfect crystal, and the semilocal search for the defect's structures."]}}